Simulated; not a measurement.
{"title": "Selective deposition: binding and first reactions of SiH₂(NEt₂)₂ [bis(diethylamino)silane] on bare W(110)", "notation": "A star marks what is bound to the surface. NEt₂ is diethylamido.", "series": [{"series": "Selective deposition: SiH₂(NEt₂)₂ [bis(diethylamino)silane] on each surface", "what_changes": "the surface"}, {"series": "Selective deposition: each precursor on bare W(110)", "what_changes": "the precursor"}], "method": {"slab": "The slab was cut from the bulk crystal, with 4 atomic layers. The lowest 2 are held at the bulk's places. For this record DFT relaxed all but the 32 held atoms of the slab's 64 (W₆₄), in a periodic cell of 10.95 by 10.95 Å at 109° (1.13 nm²) that is 30 Å high.", "dft": "Plane-wave PAW DFT, with a cutoff of 510 eV (around which the plane waves fade out), a 3×3 mesh of k-points centred on Γ, Gaussian smearing of 0.2 eV and a dipole correction. Each gas is one molecule in a box, at the same cutoff. Structures were converged on r²SCAN+rVV10's own forces, to 0.03 eV/Å unless a doubt says otherwise, by our optimiser, in which a learned potential only chooses the next point. Each energy is then a single point with a search for lower electronic states, magnetic ones included. The values in optB88-vdW, rev-vdW-DF2 and RPBE are such single points on r²SCAN+rVV10's structures, and not those methods' own minima or saddles. RPBE has no dispersion term, so can put a state that dispersion binds, as it does a large adsorbed molecule, far too high.", "search_for_poses": "Poses of the whole molecule were proposed by the learned potential PET-MAD-S 1.6.0 and another learned potential, from 240 starts and by brief heating. DFT relaxed 5 of the lowest. The bound state is the lowest that stayed whole, of those and of the reactions' own starts, and a lower one may exist.", "search_for_reactions": "The sorts of reaction were chosen by rule, from the molecule's groups and the face's sites. Each was searched with the potential PET-MAD (PET-MAD-S 1.6, learned from r²SCAN without spin), with D3(BJ) added, from many docked starts at a few sites of each kind and from the lowest poses, by climbing from half-made bonds and by driving them. DFT followed the likeliest paths of the likeliest sorts, going by their tops and by how firmly their products are held. A product is its own path's, and a lower one may lie at another site. A saddle has a negative curvature in DFT, and was followed down on both sides. No barrier was searched for between the gas, the bound state and a path's own start. A lower path, or another reaction altogether, may exist.", "warnings": "The optimiser's points go through the program's interface for dynamics, which can warn of a trajectory's energy whenever the search jumps to an unrelated structure. A real change of electronic state at a given structure shows against its single point, and is then listed as a doubt.", "states": "All of these are r²SCAN+rVV10's, unless a key names another method. An atom's number is its place in the cell, and a bonded neighbour is any atom within about 1.3 times the sum of the covalent radii, which at a saddle can be a mere contact. Energies count from the surface before the step, with any arriving gas far away. An imaginary wavenumber is from DFT's curvature along a direction that the optimiser's model gave, so its size is a lower limit. Where a molecule has no bound empty level, its LUMO is a state of its box. A d band's centre is taken from 10 eV below the Fermi level to 5 eV above. The dipole is the whole cell's, and is positive where its positive end is on top. Lists of vibrations hold the other atoms still, and so can give a smaller imaginary one. Positions are those of the molecule and the atoms that hold it, with the vacuum along +z."}, "known_errors": ["This method's transition states missed our check against measurements: r²SCAN+rVV10 put 18 of 19, mostly of small molecules on silicon and metals, lower against the gas than experiments do, and was off by 0.38 eV on average (76% of their mean size, or 3.7 decades in a rate at 250 °C), and rev-vdW-DF2 by 0.30 eV (59%). A second check judged r²SCAN+rVV10's mean errors by pass marks that we fixed beforehand. Its measurements are mostly of small molecules, and its desorptions mostly of weakly bound ones, near 200 K. The 55 free-energy barriers to desorption from metals were 22% off, mostly too high, which passes, but is no better than guessing one value for all (rev-vdW-DF2 was 30% off, mostly too low, and misses). Without Au and Ag r²SCAN+rVV10's error is 32%, which would miss. The 31 on bare oxides and graphite were 18% off, which passes (rev-vdW-DF2 was 29% off, and misses). The 20 prefactors of desorption were 1.5 decades off, mostly too high, which only just passes, but is no better than guessing one value for all. The 16 free-energy barriers to a first reaction on metals were 26% off, mostly too low, which misses (rev-vdW-DF2 was 26% off, mostly too low, and misses). The 14 free-energy barriers to a layer's decomposition on metals were 51% off, mostly too high, which misses, and is no better than guessing one value for all (rev-vdW-DF2 was 50% off, and misses). The worst was four times too high, in a perfect layer that left its fragments no free site, and 3 more layers gave no value. The 10 chances that a precursor reacts at a collision were 4.2 decades off, too high in 8, which misses, and is no better than guessing one value for all (rev-vdW-DF2 was 4.0 decades off, too high in 8, and misses). About half of those references are our estimates from the dose that saturates a face, whereas the calculation is for its best site. The 12 chances that H₂ or CH₄ reacts at a collision with a metal were 1.6 decades off, too high in 12, which passes (rev-vdW-DF2 was 1.0 decades off, too high in 10, and passes). The 43 full layers' densities were 27% off, which misses. On metals the outcome was right for 42 of 43 molecules that react on heating, and 18 of 27 that leave whole, which misses. Another 5 of its slowest cases hadn't ended. No rate was checked for a precursor of Mo, Ru or Hf, on a native oxide, or for any precursor on a layer.", "In r²SCAN+rVV10, 39 bound states moved by 0.02 eV on average (1% of the binding), and by 0.2 eV at most. The tops of 34 fastest reactions moved by 0.11 eV (11% of the barrier): four were lower by 0.1 to 0.5 eV, and three were higher, the worst by 0.8 and 1.2 eV. Once a slower reaction's top fell by 0.5 eV, which made it the fastest. Both searches share their potentials and their rules for sites, so they can miss the same path.", "Outside the rates, energies are electronic ones, extrapolated to no smearing, with no zero-point, thermal or entropy terms and no spin–orbit coupling. They hold for this slab and coverage, and the slab's size wasn't varied for this case.", "The face is one ideal slab, without steps, defects or impurities other than any that its description names, and it carries one such molecule in each cell.", "These are calculated steps on ideal slabs, and no forecast of whether or where a film grows, even where the methods agree. A rule that we built on such steps called 22 of 50 published cases of selective deposition rightly (44%), where always saying “no selectivity” gets 25."], "doubts": ["Some of these results are doubtful; see the notes after them."], "binding": {"value": {"quantity": "adsorption energy, which is negative where it binds. With its sign turned it's the barrier to desorption, if none lies in the way of adsorption", "eV": {"r²SCAN+rVV10": -4.07, "optB88-vdW": -3.4, "rev-vdW-DF2": -3.5, "RPBE": -1.37}, "agreement": "The slab's 3 methods with dispersion agree on the sign, and span 0.67 eV, or 16% of r²SCAN+rVV10's value. RPBE, without dispersion, has the same sign as r²SCAN+rVV10."}, "relaxed_poses_above_the_lowest_in_r²SCAN+rVV10_eV": "0.00, 0.01, 0.03, 0.03, 0.16. These are the relaxations' own energies, before any search for a lower magnetic state.", "held_by": "3 bonds between its Si and the face's W, 2 bonds between its H and the face's W and 1 bond between its N and the face's W", "shortest_distances_Å": {"its Si to the face's W": 2.54, "its H to the face's W": 1.81, "its N to the face's W": 2.34}, "its_most_stretched_bond": "Si–H, by 14%", "states": {"the surface alone": {"bonded_neighbours_Å": {"W56": "10 W at 2.68 to 3.16", "W57": "10 W at 2.68 to 3.16"}, "bader_charges_e": {"W56": -0.06, "W57": -0.06}, "work_function_eV": 4.99, "d_band_centres_from_the_fermi_level_eV": {"W56": -0.2, "W57": -0.2}, "dipole_e_Å": 0.06}, "the free molecule": {"bonded_neighbours_Å": {"Si65": "H66 1.49, H67 1.49, N70 1.71, N85 1.71"}, "bader_charges_e": {"Si65": 3.02}, "homo_lumo_gap_eV": {"r²SCAN+rVV10": 4.79}}, "the bound molecule": {"bonded_neighbours_Å": {"W56": "H67 1.81, Si65 2.54, 10 W at 2.72 to 3.20", "W57": "H66 1.82, Si65 2.54, 10 W at 2.72 to 3.20", "Si65": "H67 1.69, H66 1.69, N70 1.74, N85 1.86, W57 2.54, W56 2.54, W60 3.12"}, "bader_charges_e": {"W56": 0.15, "W57": 0.15, "Si65": 2.12, "sum over the atoms from the gas": -0.63}, "work_function_eV": 3.63, "dipole_e_Å": 0.91}}, "vibrations": {"method": "r²SCAN+rVV10, harmonic, with imaginary wavenumbers written as negative", "moving_atoms": "C8H22N2Si", "zero_point_energy_less_the_reactants_eV": -0.02, "wavenumbers_per_cm": [3119, 3114, 3111, 3103, 3094, 3078, 3062, 3058, 3043, 3035, 3029, 3026, 3022, 3000, 2981, 2981, 2970, 2963, 2923, 2888, 1686, 1636, 1503, 1494, 1487, 1482, 1479, 1477, 1470, 1468, 1461, 1454, 1452, 1427, 1399, 1389, 1385, 1380, 1372, 1371, 1367, 1360, 1351, 1322, 1315, 1300, 1220, 1212, 1185, 1181, 1153, 1126, 1108, 1105, 1092, 1073, 1067, 1048, 1036, 1012, 931, 923, 906, 853, 796, 787, 777, 766, 667, 646, 611, 590, 544, 473, 421, 396, 390, 351, 341, 318, 303, 280, 236, 234, 216, 195, 177, 172, 165, 155, 142, 112, 105, 93, 83, 63, 61, 41, 31]}, "positions_Å": "W53 2.69 15.52 12.76; W56 3.65 12.88 12.66; W57 5.49 15.50 12.67; W60 6.41 12.89 12.67; Si65 4.43 14.29 14.63; H66 5.43 15.65 14.49; H67 3.49 12.90 14.47; C68 7.75 14.26 16.36; C69 6.28 14.46 16.72; N70 5.33 13.65 15.97; C71 4.94 12.40 16.62; C72 6.07 11.40 16.82; H73 8.06 13.21 16.43; H74 7.93 14.58 15.33; H75 8.38 14.86 17.02; H76 6.13 14.26 17.79; H77 6.05 15.52 16.58; H78 4.48 12.62 17.60; H79 4.17 11.92 16.02; H80 6.82 11.76 17.53; H81 6.56 11.19 15.87; H82 5.67 10.46 17.21; C83 3.40 16.50 17.28; C84 3.17 16.60 15.77; N85 2.94 15.30 15.08; C86 1.88 14.53 15.80; C87 0.56 15.25 15.99; H88 4.14 15.74 17.53; H89 2.48 16.28 17.82; H90 3.77 17.46 17.64; H91 2.33 17.26 15.56; H92 4.04 17.06 15.30; H93 1.71 13.61 15.23; H94 2.27 14.22 16.77; H95 0.63 16.10 16.67; H96 0.17 15.65 15.04; H97 -0.18 14.55 16.37"}, "reactions": [{"sort": "scission of its Si–H bond", "equation": "SiH₂(NEt₂)₂ → SiH(NEt₂)₂* + H*", "reacting_bonds": {"where_the_path's_search_began": "with the molecule's Si brought to a W atom bonded to ten W, and its H to a W atom bonded to ten W", "bonds_to_break": ["Si65–H66"], "pairs_that_the_search_drew_together": ["Si65–W52", "H66–W53"]}, "outcome": "One saddle was found on the path.", "values": [{"quantity": "barrier, from the bound molecule to the highest saddle", "eV": {"r²SCAN+rVV10": 0.11, "optB88-vdW": 0.11, "rev-vdW-DF2": 0.1, "RPBE": 0.05}, "agreement": "The slab's 3 methods with dispersion span 0.01 eV, or 9% of r²SCAN+rVV10's value."}, {"quantity": "energy of the highest saddle, from the reactants apart", "eV": {"r²SCAN+rVV10": -3.96, "optB88-vdW": -3.29, "rev-vdW-DF2": -3.4, "RPBE": -1.32}, "agreement": "The slab's 3 methods with dispersion agree on the sign, and span 0.67 eV, or 17% of r²SCAN+rVV10's value. RPBE, without dispersion, has the same sign as r²SCAN+rVV10."}, {"quantity": "reaction energy with all the products on the surface, from the reactants apart", "eV": {"r²SCAN+rVV10": -4.32, "optB88-vdW": -3.62, "rev-vdW-DF2": -3.73, "RPBE": -1.67}, "agreement": "The slab's 3 methods with dispersion agree on the sign, and span 0.70 eV, or 16% of r²SCAN+rVV10's value. RPBE, without dispersion, has the same sign as r²SCAN+rVV10."}], "notes": ["In the potential, 1 of the 27 paths that were found reached the product with no saddle."], "states": [{"state": "the path's start", "is": "a minimum", "energy_eV": -4.05, "lengths_Å": {"Si65–H66": 1.7, "Si65–W52": 2.57, "H66–W53": 1.81}, "bonded_neighbours_Å": {"W52": "H67 1.83, Si65 2.57, 10 W at 2.73 to 3.20", "W53": "H66 1.81, Si65 2.53, 10 W at 2.72 to 3.20", "Si65": "H67 1.69, H66 1.70, N85 1.73, N70 1.86, W53 2.53, W52 2.57, W49 3.15", "H66": "Si65 1.70, W53 1.81"}, "bader_charges_e": {"W52": 0.16, "W53": 0.15, "Si65": 2.12, "H66": -0.59, "sum over the atoms from the gas": -0.63}, "work_function_eV": 3.68, "dipole_e_Å": 0.88, "other_bonds_since_the_reactants": "W49–Si65, W52–H67, W53–Si65 and W56–N70 formed"}, {"state": "the saddle", "is": "a saddle", "energy_eV": -3.96, "lengths_Å": {"Si65–H66": 2.05, "Si65–W52": 2.61, "H66–W53": 1.78}, "imaginary_wavenumber_per_cm": 602, "bonded_neighbours_Å": {"W52": "H67 1.85, Si65 2.61, 10 W at 2.72 to 3.20", "W53": "H66 1.78, Si65 2.49, 10 W at 2.72 to 3.20", "Si65": "H67 1.67, N85 1.73, N70 1.86, W53 2.49, W52 2.61, W49 3.18", "H66": "W53 1.78"}, "bader_charges_e": {"W52": 0.15, "W53": 0.12, "Si65": 1.89, "H66": -0.39, "sum over the atoms from the gas": -0.69}, "work_function_eV": 3.69, "dipole_e_Å": 0.87, "other_bonds_since_the_reactants": "W49–Si65, W52–H67 and W56–N70 formed"}, {"state": "the path's end", "is": "a minimum", "energy_eV": -4.32, "lengths_Å": {"Si65–H66": 3.24, "Si65–W52": 2.6, "H66–W53": 1.99}, "bonded_neighbours_Å": {"W52": "H67 1.84, Si65 2.60, 10 W at 2.72 to 3.20", "W53": "H66 1.99, Si65 2.49, 10 W at 2.72 to 3.20", "Si65": "H67 1.67, N85 1.73, N70 1.87, W53 2.49, W52 2.60, W49 3.14", "H66": "W57 1.93, W53 1.99, W58 2.03"}, "bader_charges_e": {"W52": 0.14, "W53": 0.13, "Si65": 1.76, "H66": -0.5, "sum over the atoms from the gas": -0.93}, "work_function_eV": 3.72, "dipole_e_Å": 0.85, "other_bonds_since_the_reactants": "W49–Si65, W52–H67, W53–Si65, W56–N70, W57–H66 and W58–H66 formed"}], "vibrations_at_its_top": {"method": "r²SCAN+rVV10, harmonic, with imaginary wavenumbers written as negative", "moving_atoms": "C8H22N2Si", "zero_point_energy_less_the_reactants_eV": -0.09, "wavenumbers_per_cm": [3125, 3112, 3101, 3095, 3088, 3083, 3082, 3057, 3045, 3041, 3032, 3022, 3013, 3008, 3006, 2985, 2967, 2966, 2950, 2854, 1777, 1544, 1503, 1492, 1491, 1481, 1480, 1478, 1476, 1473, 1466, 1452, 1451, 1429, 1391, 1386, 1385, 1382, 1370, 1367, 1357, 1352, 1349, 1320, 1310, 1293, 1278, 1218, 1179, 1166, 1123, 1104, 1103, 1087, 1072, 1059, 1045, 1028, 1011, 927, 918, 907, 852, 790, 783, 771, 770, 662, 660, 586, 562, 541, 487, 430, 403, 370, 353, 333, 325, 284, 262, 255, 239, 231, 218, 203, 185, 171, 154, 140, 114, 108, 85, 71, 69, 56, 48, 37, -604]}, "positions_Å": {"the saddle": "W49 3.64 5.19 12.67; W52 4.55 2.59 12.68; W53 6.41 5.20 12.67; W56 7.35 2.52 12.74; Si65 5.73 3.84 14.64; H66 7.26 5.15 14.24; H67 4.62 2.60 14.53; C68 8.12 3.37 17.30; C69 8.28 3.22 15.79; N70 7.11 2.65 15.07; C71 6.69 1.39 15.74; C72 7.80 0.35 15.87; H73 7.19 3.88 17.54; H74 8.14 2.41 17.82; H75 8.95 3.97 17.68; H76 8.50 4.20 15.36; H77 9.16 2.60 15.56; H78 6.31 1.62 16.74; H79 5.86 0.97 15.17; H80 8.53 0.60 16.64; H81 8.38 0.25 14.94; H82 7.37 -0.62 16.10; C83 6.29 6.48 17.17; C84 5.14 6.05 16.26; N85 5.06 4.61 16.03; C86 4.26 3.88 17.01; C87 2.76 4.02 16.80; H88 7.25 6.23 16.71; H89 6.24 6.00 18.15; H90 6.26 7.56 17.31; H91 4.18 6.40 16.68; H92 5.24 6.56 15.29; H93 4.52 2.82 16.95; H94 4.54 4.20 18.02; H95 2.45 5.07 16.83; H96 2.47 3.62 15.83; H97 2.21 3.49 17.58", "the path's end": "W49 3.64 5.19 12.67; W52 4.54 2.58 12.67; W53 6.39 5.19 12.68; W56 7.34 2.56 12.78; W57 9.16 5.15 12.64; W58 8.19 7.75 12.64; Si65 5.68 3.83 14.64; H66 7.84 6.06 13.72; H67 4.59 2.57 14.51; C68 8.02 3.42 17.32; C69 8.19 3.30 15.81; N70 7.06 2.66 15.10; C71 6.69 1.38 15.76; C72 7.83 0.38 15.88; H73 7.06 3.86 17.57; H74 8.10 2.46 17.83; H75 8.80 4.07 17.71; H76 8.32 4.30 15.38; H77 9.11 2.75 15.58; H78 6.31 1.59 16.77; H79 5.87 0.94 15.19; H80 8.56 0.66 16.63; H81 8.40 0.30 14.94; H82 7.44 -0.61 16.12; C83 6.14 6.46 17.17; C84 5.00 6.02 16.27; N85 4.95 4.58 16.01; C86 4.19 3.81 17.00; C87 2.68 3.91 16.81; H88 7.11 6.23 16.71; H89 6.11 5.97 18.15; H90 6.09 7.54 17.34; H91 4.04 6.33 16.70; H92 5.09 6.54 15.31; H93 4.48 2.76 16.93; H94 4.47 4.14 18.01; H95 2.34 4.95 16.84; H96 2.40 3.50 15.83; H97 2.15 3.36 17.59"}}, {"sort": "scission of its Si–NEt₂ bond", "equation": "SiH₂(NEt₂)₂ → SiH₂(NEt₂)* + NEt₂*", "reacting_bonds": {"where_the_path's_search_began": "with the molecule's Si brought to a W atom bonded to ten W, and its N to a W atom bonded to ten W", "bonds_to_break": ["Si65–N85"], "pairs_that_the_search_drew_together": ["Si65–W56", "N85–W53"]}, "outcome": "One saddle was found on the path.", "doubts": ["Some of these results are doubtful; see the notes after them."], "values": [{"quantity": "barrier, from the bound molecule to the highest saddle", "eV": {"r²SCAN+rVV10": 0.41, "optB88-vdW": 0.39, "rev-vdW-DF2": 0.37, "RPBE": 0.35}, "agreement": "The slab's 3 methods with dispersion span 0.04 eV, or 10% of r²SCAN+rVV10's value."}, {"quantity": "energy of the highest saddle, from the reactants apart", "eV": {"r²SCAN+rVV10": -3.66, "optB88-vdW": -3.02, "rev-vdW-DF2": -3.13, "RPBE": -1.02}, "agreement": "The slab's 3 methods with dispersion agree on the sign, and span 0.64 eV, or 17% of r²SCAN+rVV10's value. RPBE, without dispersion, has the same sign as r²SCAN+rVV10."}, {"quantity": "reaction energy with all the products on the surface, from the reactants apart", "eV": {"r²SCAN+rVV10": -3.79, "optB88-vdW": -3.16, "rev-vdW-DF2": -3.25, "RPBE": -1.25}, "agreement": "The slab's 3 methods with dispersion agree on the sign, and span 0.63 eV, or 17% of r²SCAN+rVV10's value. RPBE, without dispersion, has the same sign as r²SCAN+rVV10."}], "states": [{"state": "the saddle", "is": "a saddle", "energy_eV": -3.66, "lengths_Å": {"Si65–N85": 2.49, "Si65–W56": 2.47, "N85–W53": 2.08}, "imaginary_wavenumber_per_cm": 154, "bonded_neighbours_Å": {"W53": "N85 2.08, 10 W at 2.72 to 3.32, Si65 2.90", "W56": "H67 1.82, Si65 2.47, 10 W at 2.72 to 3.23", "Si65": "H66 1.70, H67 1.70, N70 1.71, W56 2.47, W57 2.47, W60 2.88, W53 2.90", "N85": "C84 1.47, C86 1.47, W53 2.08"}, "bader_charges_e": {"W53": 0.49, "W56": 0.14, "Si65": 1.61, "N85": -1.19, "sum over the atoms from the gas": -0.85}, "work_function_eV": 3.56, "dipole_e_Å": 0.95, "other_bonds_since_the_reactants": "W56–H67, W57–Si65, W57–H66 and W60–Si65 formed"}, {"state": "the path's end", "is": "a minimum", "energy_eV": -3.79, "lengths_Å": {"Si65–N85": 3.18, "Si65–W56": 2.5, "N85–W53": 2.01}, "bonded_neighbours_Å": {"W53": "N85 2.01, 10 W at 2.71 to 3.33", "W56": "H67 1.83, Si65 2.50, 10 W at 2.72 to 3.21", "Si65": "H66 1.70, H67 1.71, N70 1.71, W56 2.50, W57 2.51, W60 2.57", "N85": "C84 1.47, C86 1.47, W53 2.01"}, "bader_charges_e": {"W53": 0.53, "W56": 0.15, "Si65": 1.46, "N85": -1.15, "sum over the atoms from the gas": -0.96}, "work_function_eV": 3.55, "dipole_e_Å": 0.95, "other_bonds_since_the_reactants": "W56–H67, W57–Si65, W57–H66 and W60–Si65 formed"}], "notes_on_the_results": {"doubts": ["In the saddle the molecule comes within 2.8 Å of its periodic image, so the values are those of a crowded layer."]}}], "other_sorts_that_were_searched": [{"sort": "scission of one of its C–H bonds", "equation": "SiH₂(NEt₂)₂ → C₈H₂₁N₂Si* + H*, by C–H scission", "outcome": "The potential ranked it behind those above, so DFT didn't follow it."}], "rates": {"about": "Rates are by transition-state theory, from each named method's energies on r²SCAN+rVV10's structures, with a value for each temperature. The spread is the range of the methods' logarithms. rev-vdW-DF2 and optB88-vdW are close kin, so their agreement shows little. Gases are ideal, with their translation, rigid rotation, symmetry number and spin. Calculated vibrations are r²SCAN+rVV10's harmonic ones, of the whole molecule and of the surface's light atoms that it engages. A small imaginary one counts as real, and any under 50 cm⁻¹ is raised to that. Estimated vibrations come from a rule of ours, which turns a gas's rigid motions into soft vibrations and is fitted to calculated ones, so their prefactors are only typical ones. On 919 calculated states, most of them outside that fit, it misses the free energy's thermal part by 12% on average (about 13-fold in a rate at 280 °C), and by far more with bulky ligands, so it's shifted to match a like calculated state where there is one. Every site is taken to cover 0.2 nm², to match the calculated one, to ignore its neighbours and to trap each molecule that strikes it while it's empty. Desorption follows from that by detailed balance. “At once” marks a constant over kT/h, about 10¹³ s⁻¹, where this theory fails and no spread is given. A reaction's rate is how fast an unreacted site is converted for good, if that were its only reaction. A product can fall back until its by-product leaves, or until a further step uses it up, which is assumed to take a second. Only the time that a site spends unreacted is counted, so a rate can exceed that step's. An H atom that splits off an arriving molecule on a metal is assumed not to return. The rate includes the wait for a molecule, so it can't exceed the collisions, and methods that all reach that limit may still differ on the barrier. Tunnelling, other conformers and a weakly bound molecule's free gliding are left out, so the spread isn't the whole error. These are single steps on an ideal face, and not rates of growth.", "celsius": [150, 250, 350, 450], "gas_pressure_Pa": 10, "log10_collisions_with_a_site_per_second": [4.3, 4.2, 4.2, 4.2], "the_whole_molecule": {"vibrations": "calculated", "entropy_of_adsorption_J_per_mol_K_at_250_C_and_1_bar": -244, "desorption": {"log10_prefactor_per_second_at_250_C": 20.8, "arrhenius_activation_energy_eV_at_250_C": {"r²SCAN+rVV10": 4.04, "rev-vdW-DF2": 3.48, "optB88-vdW": 3.38}, "log10_rate_constant_per_second": {"r²SCAN+rVV10": [-27.4, -18.1, -11.9, -7.4], "rev-vdW-DF2": [-20.7, -12.7, -7.4, -3.5], "optB88-vdW": [-19.5, -11.8, -6.6, -2.8], "spread": [7.9, 6.3, 5.3, 4.6]}}, "log10_share_of_sites_taken_if_it_did_not_react": {"r²SCAN+rVV10": [0.0, 0.0, 0.0, 0.0], "rev-vdW-DF2": [0.0, 0.0, 0.0, 0.0], "optB88-vdW": [0.0, 0.0, 0.0, 0.0], "spread": [0.0, 0.0, 0.0, 0.0]}}, "reactions": [{"equation": "SiH₂(NEt₂)₂ → SiH(NEt₂)₂* + H*", "note": "By r²SCAN+rVV10 at 150 °C its H could return within a second, so its rate holds only if that H is carried off.", "vibrations": "calculated", "over_its_transition_state_from_the_bound_molecule": {"log10_prefactor_per_second_at_250_C": 13.4, "arrhenius_activation_energy_eV_at_250_C": {"r²SCAN+rVV10": 0.08, "rev-vdW-DF2": 0.07, "optB88-vdW": 0.08}, "log10_rate_constant_per_second": {"r²SCAN+rVV10": [12.4, 12.6, 12.7, 12.8], "rev-vdW-DF2": [12.6, 12.7, 12.8, 12.9], "optB88-vdW": [12.5, 12.6, 12.7, 12.8], "spread": [0.2, 0.1, 0.1, 0.1]}}, "log10_reverse_rate_constant_per_second": {"r²SCAN+rVV10": [8.9, 9.8, 10.3, 10.7], "rev-vdW-DF2": [9.4, 10.1, 10.6, 11.0], "optB88-vdW": [9.4, 10.1, 10.6, 11.0], "spread": [0.5, 0.3, 0.3, 0.3]}, "log10_chance_that_a_colliding_molecule_reacts_before_it_leaves": {"r²SCAN+rVV10": [0.0, 0.0, 0.0, 0.0], "rev-vdW-DF2": [0.0, 0.0, 0.0, 0.0], "optB88-vdW": [0.0, 0.0, 0.0, 0.0], "spread": [0.0, 0.0, 0.0, 0.0]}, "log10_rate_per_site_per_second_if_it_were_the_only_reaction": {"r²SCAN+rVV10": [4.3, 4.2, 4.2, 4.2], "rev-vdW-DF2": [4.3, 4.2, 4.2, 4.2], "optB88-vdW": [4.3, 4.2, 4.2, 4.2], "spread": [0.0, 0.0, 0.0, 0.0]}}, {"equation": "SiH₂(NEt₂)₂ → SiH₂(NEt₂)* + NEt₂*", "note": "By r²SCAN+rVV10 at 150 °C its product mostly falls back, so its rate rests on the assumed further step, and would be higher if that is quicker, as when its parts move apart on the metal or one of them desorbs.", "vibrations": "calculated and estimated", "over_its_transition_state_from_the_bound_molecule": {"log10_prefactor_per_second_at_250_C": 14.1, "log10_rate_constant_per_second": {"r²SCAN+rVV10": [9.6, 10.5, 11.1, 11.5], "rev-vdW-DF2": [10.0, 10.8, 11.3, 11.7], "optB88-vdW": [9.9, 10.7, 11.2, 11.6], "spread": [0.4, 0.3, 0.2, 0.2]}}, "log10_rate_per_site_per_second_if_it_were_the_only_reaction": {"r²SCAN+rVV10": [-2.8, -2.2, -1.9, -1.6], "rev-vdW-DF2": [-2.5, -2.0, -1.7, -1.4], "optB88-vdW": [-2.4, -1.9, -1.6, -1.4], "spread": [0.4, 0.3, 0.3, 0.2]}}]}, "notes_on_the_results": {"doubts": ["The bound molecule comes within 2.5 Å of its periodic image, so its energy includes that contact."]}, "run_times": ["placing of the adsorbate's starts, by geometry alone: 5 s on 4 vCPUs (AMD EPYC).", "relaxations with a learned potential, and not DFT, 2 runs (97 atoms): 1 to 52 s each on one shared H100.", "anneals by molecular dynamics, and relaxations with a learned potential, and not DFT, 3 runs (97 atoms): 26 to 80 s each on one shared H100.", "search for poses with the learned potential PET-MAD-S 1.6.0 and D3 (97 atoms): 1,275 s on 16 vCPUs (AMD EPYC).", "r²SCAN+rVV10 relaxation, with the learned potential PET-MAD choosing the steps, 8 runs (64 to 97 atoms): 95 to 1,128 s each on 16 vCPUs (AMD EPYC, Intel Xeon).", "r²SCAN+rVV10 single point, with a search for lower electronic states, 10 runs (64 to 97 atoms): 592 to 2,426 s each on 16 vCPUs (AMD EPYC, Intel Xeon).", "r²SCAN+rVV10 relaxation of a molecule in the DFT code, with the learned potential PET-MAD choosing the steps (33 atoms): 42 s on 16 vCPUs (AMD EPYC).", "r²SCAN+rVV10 single point of a molecule in the DFT code, with a search for lower electronic states (33 atoms): 33 s on 16 vCPUs (AMD EPYC).", "search for the step's paths with the learned potential PET-MAD and D3(BJ), 3 runs (97 atoms): 1,303 to 2,987 s each on 16 vCPUs (AMD EPYC, Intel Xeon).", "r²SCAN+rVV10 search for saddles and their ends in the DFT code, with the learned potential PET-MAD choosing the steps, 2 runs (97 atoms): 1,688 to 9,250 s each on 32 vCPUs (AMD EPYC, Intel Xeon).", "rev-vdW-DF2 single point of a molecule in the DFT code, with a search for lower electronic states (33 atoms): 20 s on 16 vCPUs (AMD EPYC).", "optB88-vdW single point of a molecule in the DFT code, with a search for lower electronic states (33 atoms): 21 s on 16 vCPUs (AMD EPYC).", "RPBE single point of a molecule in the DFT code, with a search for lower electronic states (33 atoms): 42 s on 16 vCPUs (Intel Xeon).", "rev-vdW-DF2 single point, with a search for lower electronic states, 2 runs (64 to 97 atoms): 276 to 355 s each on 16 vCPUs (AMD EPYC).", "optB88-vdW single point, with a search for lower electronic states, 2 runs (64 to 97 atoms): 333 to 1,460 s each on 16 vCPUs (AMD EPYC, Intel Xeon).", "RPBE single point, with a search for lower electronic states, 2 runs (64 to 97 atoms): 356 to 361 s each on 16 vCPUs (AMD EPYC).", "rev-vdW-DF2 single points on 3 structures in the DFT code, with a search for lower electronic states, 2 runs (97 atoms): 1,147 to 3,515 s each on 16 vCPUs (AMD EPYC, Intel Xeon).", "optB88-vdW single points on 3 structures in the DFT code, with a search for lower electronic states, 2 runs (97 atoms): 1,079 to 2,565 s each on 16 vCPUs (AMD EPYC, Intel Xeon).", "RPBE single points on 3 structures in the DFT code, with a search for lower electronic states, 2 runs (97 atoms): 3,091 to 3,466 s each on 16 vCPUs (Intel Xeon).", "r²SCAN+rVV10 force constants by finite differences in the DFT code, 13 runs (33 to 97 atoms): 2,786 to 11,443 s each on 16 vCPUs (AMD EPYC, Intel Xeon)."]}